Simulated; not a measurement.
{"formula": "La2Ti3O9", "space_group": "P-1", "property": "Seebeck coefficient against doping and temperature", "of": {"carriers": "electrons"}, "method": {"name": "Boltzmann equation at a constant relaxation time, on r²SCAN's bands with spin–orbit coupling", "program": "The DFT code and BoltzTraP2 26.3.1", "known_error": "In our only tests with gaps over 1 eV in r²SCAN, on three oxides and TiCoSb, whose gaps reach 2.2 eV, it fell short of all 14 measured coefficients, typically by a third."}, "notes": ["BoltzTraP2 interpolated the bands from 174 k-points that symmetry leaves distinct, and misses further points near the edges by about 2 meV.", "Each mass is that of one parabolic band with as many electrons and the same conductivity or Seebeck coefficient.", "While one sign of carrier conducts, the coefficient depends on how the relaxation time changes with energy, and not on its length. The second set of values has scattering in proportion to the density of states, which in doped crystals missed measurements by more, nearly always falling short, and sometimes had the wrong sign.", "The highest power factor is sought among the dopings of 10¹⁷ to 10²¹ per cm³ that give the coefficient the carriers' own sign, and leave the Fermi level within 0.5 eV of the gap.", "Doping only moves the Fermi level in the static crystal's bands, which is crude at 10²¹ per cm³. Phonon drag and polarons are left out, and whether the crystal can be so doped or so heated isn't calculated.", "The remaining notes are on the crystal's structure and ground state.", "In a wide-gap oxide of Ti, V, Nb, Ta, Mo or W, the gap in r²SCAN is typically 0 to 15% below the measured edge of absorption, by our tests."], "caution": "Some of these results are doubtful; see the notes after them.", "structure": {"cell": {"a": 5.839, "b": 7.977, "c": 8.858, "alpha": 108.43, "beta": 107.52, "gamma": 90.92}, "sites": [["La", "2i", 0.1206, 0.1924, 0.2147], ["La", "2i", 0.1937, 0.8171, 0.4193], ["Ti", "2i", 0.2378, 0.5218, 0.0058], ["Ti", "2i", 0.343, 0.4946, 0.6566], ["Ti", "2i", 0.424, 0.078, 0.8505], ["O", "2i", 0.005, 0.6703, 0.0555], ["O", "2i", 0.1191, 0.0055, 0.6908], ["O", "2i", 0.1572, 0.5655, 0.7953], ["O", "2i", 0.1448, 0.3072, 0.4988], ["O", "2i", 0.286, 0.9958, 0.0018], ["O", "2i", 0.3457, 0.5408, 0.2395], ["O", "2i", 0.4222, 0.6771, 0.6017], ["O", "2i", 0.4217, 0.9757, 0.3115], ["O", "2i", 0.4449, 0.3241, 0.9324]], "relaxed_in": "r²SCAN", "starting_structure": "a calculated one from the Materials Project"}, "values": {"net_doping_per_cm3": [1e+18, 1e+19, 1e+20, 1e+21], "seebeck_coefficient_microvolt_per_K": {"300 K": [-673, -475, -277, -74], "600 K": [-714, -516, -316, -108], "900 K": [-734, -536, -336, -130]}, "seebeck_coefficient_with_scattering_by_density_of_states_microvolt_per_K": {"300 K": [-678, -480, -288, -106], "600 K": [-740, -541, -342, -133], "900 K": [-752, -554, -354, -141]}, "seebeck_coefficient_by_axis_microvolt_per_K": {"best conducting": {"300 K": [-678, -480, -282, -76], "600 K": [-717, -518, -319, -110], "900 K": [-736, -538, -338, -132]}, "second": {"300 K": [-609, -410, -210, 1], "600 K": [-647, -448, -248, -38], "900 K": [-671, -472, -273, -67]}, "third": {"300 K": [-602, -404, -203, 20], "600 K": [-638, -440, -239, -20], "900 K": [-670, -471, -272, -77]}}, "conductivity_over_relaxation_time_1e18_per_ohm_m_s": {"300 K": [0.01, 0.1, 1.0, 9.3], "600 K": [0.0094, 0.094, 0.94, 8.7], "900 K": [0.0087, 0.087, 0.86, 8.0]}, "conductivity_over_relaxation_time_by_axis_1e18_per_ohm_m_s": {"best conducting": {"300 K": [0.029, 0.29, 2.9, 27], "600 K": [0.027, 0.27, 2.7, 26], "900 K": [0.025, 0.25, 2.5, 24]}, "second": {"300 K": [0.0018, 0.018, 0.16, 0.63], "600 K": [0.00096, 0.0095, 0.09, 0.48], "900 K": [0.00065, 0.0064, 0.062, 0.39]}, "third": {"300 K": [0.00046, 0.0046, 0.041, 0.14], "600 K": [0.00023, 0.0023, 0.022, 0.1], "900 K": [0.00015, 0.0015, 0.014, 0.085]}}, "fermi_level_above_the_conduction_band_bottom_eV": {"300 K": [-0.15, -0.08, -0.02, 0.08], "600 K": [-0.33, -0.21, -0.09, 0.07], "900 K": [-0.53, -0.35, -0.17, 0.06]}, "conductivity_mass_in_electron_masses": {"300 K": [2.7, 2.7, 2.8, 3.0], "600 K": [3.0, 3.0, 3.0, 3.2], "900 K": [3.2, 3.2, 3.3, 3.5]}, "seebeck_mass_in_electron_masses": {"300 K": [4.0, 4.0, 3.9, 2.6], "600 K": [2.8, 2.8, 2.7, 2.0], "900 K": [2.2, 2.1, 2.1, 1.7]}, "highest_power_factor_over_relaxation_time_1e10_W_per_m_K2_s": {"300 K": 9.9, "600 K": 14, "900 K": 16}, "doping_at_that_power_factor_per_cm3": {"300 K": 3e+20, "600 K": 4e+20, "900 K": 5e+20}, "seebeck_coefficient_at_that_power_factor_microvolt_per_K": {"300 K": -180, "600 K": -187, "900 K": -190}, "gap_of_these_bands_eV": 3.07}, "ground_state": {"method": "r²SCAN", "program": "dft", "energy_above_hull_meV_per_atom": 46, "magnetic_order": "none"}, "notes_on_the_results": {"notes": ["The bands have a gap of 3.07 eV, against a gap of 3.07 eV without spin–orbit coupling. r²SCAN puts empty f bands too low and filled ones too high, so these results would be unreliable if the narrow f bands of La lay near a band edge, which this calculation doesn't tell.", "Within 0.3 eV of their bottom, the conduction bands have minima at the zone-boundary point k = (0, 0.5, −0.5) (one valley). Here k is in the reciprocal axes of the conventional cell. Valleys with a barrier of under 15 meV between them count as one.", "The values without an axis are for grains of all orientations side by side. In so low a symmetry the axes are the conductivity's principal ones, which are found anew at each doping and temperature. It can conduct under 5% as well along the second and along the third as it does at best, so the coefficient there is of little use.", "The remaining notes are on the crystal's structure and ground state.", "Another structure of this formula, one from the Materials Project in space group C2, lies 16 meV per atom below the crystal."]}, "run_times": {"this_property": ["r²SCAN+SOC single point with band energies, 2 runs (28 atoms, 36 k-points): 58 s (bands at 58 k-points) and 1.9 min (bands at 148 k-points) on 16 vCPUs (AMD EPYC).", "BoltzTraP2, band interpolation and Boltzmann transport (28 atoms, 24 bands, 174 irreducible k-points): 6 s on 4 vCPUs (Intel Xeon).", "BoltzTraP2, band interpolation and search for valleys (28 atoms, 24 bands, 174 irreducible k-points): 2 s on 4 vCPUs (AMD EPYC).", "Together these used 47 vCPU-minutes."]}}